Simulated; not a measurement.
{"property": "hyperfine couplings of a paramagnetic defect, as ESR and ENDOR would see them", "host": "cubic BN", "formula": "BN", "defect": "an interstitial B", "symbol": "B_i", "charge": 2, "spin_S": "1/2", "method": "Every coupling is calculated by DFT, and not measured, in the plane-wave PAW program VASP 6.6.1 (a patched build), with the tensors as in Szász, Hornos, Marsman and Gali (Phys. Rev. B 88, 075202). Each is under its method's name: the screened hybrid HSE06; DD-PBE0, an unscreened hybrid with a share of 1/ε∞ = 0.224 of exact exchange (with ε∞ from r²SCAN in our DFT code); the meta-GGA r²SCAN; or the GGA PBEsol. With less exact exchange a trapped carrier tends to spread further. The cell has 216 sites, on r²SCAN's lattice from our DFT code, with the Γ point alone, a cutoff of 400 eV and the PAW files B and N. The starting structure and the spin came from an earlier search over sites, shapes and spins, in r²SCAN and HSE06 in our DFT code. HSE06 relaxed it at that spin, aiming at forces under 0.05 eV/Å. Each method was then made self-consistent at that one structure and spin, from HSE06's orbitals. The contact term includes VASP's perturbative term for the core's polarisation at B and N, which VASP finds with a GGA's potential in every method. The calculation is scalar-relativistic, with no spin–orbit coupling, and so has no g shift and no orbital term. It has no vibrations either. Nuclear spins, moments and abundances are from EasySpin's table, after Stone (IAEA INDC(NDS)-0658 and 0650).", "lab_check": "For nuclei other than transition-metal guests' own, the method passed its check against 73 measured couplings of 45 centres: HSE06's median error in a coupling's size was 7%, with 65 within 30%. DD-PBE0's was 7%, r²SCAN's 10% and PBEsol's 19%. HSE06's median error in 16 measured quadrupole couplings' sizes was 8%, and 58 of 71 centres had the point group of their source's model. Signs weren't checked, and many of the measured values were read from abstracts or from others' tables. Another 8 measured centres have no finished calculation.", "known_error": "In tests in HSE06 on a few centres, the largest coupling of the atom with the most spin changed by up to 7% in a cell twice as large (5 centres, in SiC, AlN, Si₃N₄ and HfO₂), by up to 3% with a higher cutoff and finer grids (9 centres), and by under 1% when relaxed further (10). In the first two of those tests, weaker couplings changed by up to 11% and 6%. All of those were at the Γ point. For five more centres in smaller cells of InGaZnO₄, In₂O₃ and ZnO, three of them at a mean-value point, the higher cutoff and finer grids changed none by over 4%. In narrower gaps the spin reaches further, and the errors are larger: for Se⁺ in Si, in PBEsol, 512 sites on a mesh changed the nearest Si's coupling by about 20%, and a weaker one by over a factor of two. Each PAW file was tested on a few small radicals or free ions, against all-electron X2C in PySCF in the same functional, with the coupling's operator by our own code. Each isotope below has VASP's error in a for the worst test with s-like spin, and for the worst with pure p or d spin, whose a comes from polarisation alone, where there was such a test. Those errors are percentages of the all-electron HSE06 value, and a positive one lies on the side away from zero. With p or d spin, much of r²SCAN's and PBEsol's difference from HSE06 in a is this error in the core's treatment, so b and the atoms' spins compare the functionals more fairly. The field gradients weren't tested in that way. Quadrupole couplings of B, Zn, Ga, Ge and In may be somewhat off. Searching 47 defects again, with three times the random moves, found a state that was over 0.1 eV lower at 5 of their 154 stable charges (3%), all in oxides.", "definitions": "Couplings are for H = S·A·I, with the state's whole spin S, and include the sign of the isotope's magnetic moment. The isotropic part a is the contact term. The axial part b is half of the dipolar principal value of largest size, so an axial tensor has a + 2b along its axis and a − b across it. At g = 2, 28.0 MHz splits a line by 1 mT. Vzz is the electric field gradient's principal value of largest size, and η is |Vxx − Vyy|/|Vzz|. In the methods other than HSE06, b and Vzz are from the principal values whose axes lie nearest to HSE06's. An atom's spin is the net spin, in electrons, of all the space that is nearer to it than to any other atom, so a vacancy's is shared among its neighbours. The parts by angular momentum are those within its PAW sphere, which misses much of a diffuse orbital and can take in some of a neighbour's. Places are in Å from the defect's middle. They and the axes are in the Cartesian frame of the primitive cell below. A small v is a vacancy.", "notes": ["In the search this charge was never the lowest, at any Fermi level in the gap, so it would be seen only out of equilibrium, as after light or irradiation."], "structure_in_HSE06": {"in_words": "One B lies between the sites, with 3 N at 1.48 Å and 3 B at 1.72 Å.", "atoms_as_element_x_y_z_spin": ["B 0.00 0.00 0.00 0.52", "N -0.49 -1.31 -0.49 0.04", "N -0.49 0.49 1.31 0.04", "N 1.31 0.49 -0.49 0.04", "B -1.63 -0.39 0.39 0.02", "B 0.39 1.63 0.39 0.02", "B 0.39 -0.39 -1.63 0.02"]}, "spin_on_all_atoms_by_element": {"HSE06": {"B": 0.74, "N": 0.26}, "DD-PBE0": {"B": 0.74, "N": 0.26}, "r²SCAN": {"B": 0.75, "N": 0.25}, "PBEsol": {"B": 0.73, "N": 0.27}}, "isotopes": {"¹¹B": {"I": "3/2", "γ/2π_MHz/T": 13.663, "Q_barn": 0.04059, "natural_abundance_percent": 80.1, "tests_on_radicals": {"with s-like spin": {"all_electron_a_in_HSE06_MHz": 375, "VASP's_error_percent": {"HSE06": 1, "r²SCAN": 2, "PBEsol": 4}}, "with pure p spin": {"all_electron_a_in_HSE06_MHz": -22.0, "VASP's_error_percent": {"HSE06": 99, "r²SCAN": -81, "PBEsol": 5}}, "VASP's_error_in_b_in_HSE06_percent": 2}}, "¹⁴N": {"I": "1", "γ/2π_MHz/T": 3.078, "Q_barn": 0.02044, "natural_abundance_percent": 99.632, "tests_on_radicals": {"with s-like spin": {"all_electron_a_in_HSE06_MHz": 127, "VASP's_error_percent": {"HSE06": 2, "r²SCAN": 13, "PBEsol": 5}}, "with pure p spin": {"all_electron_a_in_HSE06_MHz": 26.2, "VASP's_error_percent": {"HSE06": 6, "r²SCAN": 67, "PBEsol": 22}}, "VASP's_error_in_b_in_HSE06_percent": 3}}}, "about_the_shells": "No symmetry was imposed on the runs. The approximate point group has those of the crystal's operations that keep the nearby atoms within 0.07 Å (0.2 Å in a flexible network, if its bonds match), and the main spins and their couplings within 15%, in HSE06 or on a mesh if one was run. Spins and tensors are averaged over it, since the supercell and its k-point often have less symmetry than the defect. Where they split like nuclei by more than that, the group found is too low. A shell is the nuclei of one element that lie about as far from the defect's middle and whose principal values match within about 5% of the largest, by symmetry or by chance. Its values are their mean, and its place, neighbours and axis are those of one of them. Only the defect's own atoms, those with the most spin and the most strongly coupled are given, and none that lies nearly as close to the defect's image in the next cell. The values are for one frozen structure, whose spin can be gathered on fewer atoms than ESR finds. A real centre that hops or tunnels between like distortions shows their average, and one on another of the host's sites may differ.", "approximate_point_group": "C3v", "shells": [{"nucleus": "¹¹B", "count": 1, "role": "the defect's own and the one with the most spin in HSE06", "place_Å": "0.00 0.00 0.00", "neighbours": "3 N at 1.48 Å and 3 B at 1.72 Å", "spin_on_each_atom": {"HSE06": 0.517, "DD-PBE0": 0.515, "r²SCAN": 0.523, "PBEsol": 0.469}, "spin_in_its_sphere_in_HSE06": {"s": 0.029, "p": 0.385}, "isotropic_a_MHz": {"HSE06": 60.3, "DD-PBE0": 58.3, "r²SCAN": 95.3, "PBEsol": 38.3}, "core's_part_of_a_in_HSE06_MHz": -82.7, "axial_b_MHz": {"HSE06": 52.5, "DD-PBE0": 52.4, "r²SCAN": 53.8, "PBEsol": 47.7}, "principal_values_in_HSE06_MHz": [165, 7.79, 7.79], "axis_of_b_in_HSE06": "0.58 -0.58 0.58", "quadrupole_coupling_eQVzz/h_MHz": {"HSE06": -1.9, "DD-PBE0": -1.89, "r²SCAN": -1.95, "PBEsol": -1.65}, "η_in_HSE06": 0.0}, {"nucleus": "¹¹B", "count": 3, "place_Å": "0.42 -0.42 2.26", "from_the_nearest_atom_with_the_most_spin_Å": 2.33, "neighbours": "4 N at 1.53 to 1.60 Å", "spin_on_each_atom": {"HSE06": 0.023, "DD-PBE0": 0.023, "r²SCAN": 0.023, "PBEsol": 0.024}, "spin_in_its_sphere_in_HSE06": {"s": 0.004, "p": 0.013}, "isotropic_a_MHz": {"HSE06": 21.9, "DD-PBE0": 22.0, "r²SCAN": 24.1, "PBEsol": 20.7}, "core's_part_of_a_in_HSE06_MHz": -1.92, "axial_b_MHz": {"HSE06": 2.53, "DD-PBE0": 2.53, "r²SCAN": 2.6, "PBEsol": 2.49}, "principal_values_in_HSE06_MHz": [27.0, 20.3, 18.5], "axis_of_b_in_HSE06": "0.55 -0.55 0.62", "quadrupole_coupling_eQVzz/h_MHz": {"HSE06": 0.99, "DD-PBE0": 0.99, "r²SCAN": 1.0, "PBEsol": 0.96}, "η_in_HSE06": 0.67}, {"nucleus": "¹¹B", "count": 1, "place_Å": "-1.43 1.43 -1.43", "from_the_nearest_atom_with_the_most_spin_Å": 2.48, "neighbours": "4 N at 1.55 to 1.59 Å", "spin_on_each_atom": {"HSE06": 0.017, "DD-PBE0": 0.017, "r²SCAN": 0.015, "PBEsol": 0.018}, "spin_in_its_sphere_in_HSE06": {"s": 0.003, "p": -0.003}, "isotropic_a_MHz": {"HSE06": 15.9, "DD-PBE0": 16.0, "r²SCAN": 15.7, "PBEsol": 18.0}, "core's_part_of_a_in_HSE06_MHz": 1.19, "axial_b_MHz": {"HSE06": 1.31, "DD-PBE0": 1.3, "r²SCAN": 1.13, "PBEsol": 1.28}, "principal_values_in_HSE06_MHz": [18.5, 14.6, 14.6], "axis_of_b_in_HSE06": "0.58 -0.58 0.58", "quadrupole_coupling_eQVzz/h_MHz": {"HSE06": -0.43, "DD-PBE0": -0.43, "r²SCAN": -0.43, "PBEsol": -0.42}, "η_in_HSE06": 0.0}, {"nucleus": "¹⁴N", "count": 1, "place_Å": "1.31 -1.31 1.31", "from_the_nearest_atom_with_the_most_spin_Å": 2.26, "neighbours": "4 B at 1.57 Å", "spin_on_each_atom": {"HSE06": 0.013, "DD-PBE0": 0.013, "r²SCAN": 0.013, "PBEsol": 0.013}, "spin_in_its_sphere_in_HSE06": {"s": 0.005, "p": 0.003}, "isotropic_a_MHz": {"HSE06": 17.0, "DD-PBE0": 17.2, "r²SCAN": 17.7, "PBEsol": 19.6}, "core's_part_of_a_in_HSE06_MHz": 0.17, "axial_b_MHz": {"HSE06": 0.48, "DD-PBE0": 0.48, "r²SCAN": 0.48, "PBEsol": 0.46}, "principal_values_in_HSE06_MHz": [18.0, 16.6, 16.6], "axis_of_b_in_HSE06": "0.58 -0.58 0.58", "quadrupole_coupling_eQVzz/h_MHz": {"HSE06": -0.31, "DD-PBE0": -0.31, "r²SCAN": -0.32, "PBEsol": -0.29}, "η_in_HSE06": 0.0}, {"nucleus": "¹⁴N", "count": 3, "place_Å": "-0.53 2.37 -0.53", "from_the_nearest_atom_with_the_most_spin_Å": 2.49, "neighbours": "4 B at 1.50 to 1.59 Å", "spin_on_each_atom": {"HSE06": 0.024, "DD-PBE0": 0.023, "r²SCAN": 0.023, "PBEsol": 0.023}, "spin_in_its_sphere_in_HSE06": {"s": 0.003, "p": 0.012}, "isotropic_a_MHz": {"HSE06": 9.47, "DD-PBE0": 9.43, "r²SCAN": 10.2, "PBEsol": 8.8}, "core's_part_of_a_in_HSE06_MHz": -0.84, "axial_b_MHz": {"HSE06": 1.34, "DD-PBE0": 1.33, "r²SCAN": 1.4, "PBEsol": 1.25}, "principal_values_in_HSE06_MHz": [12.1, 8.18, 8.08], "axis_of_b_in_HSE06": "-0.07 0.99 -0.07", "quadrupole_coupling_eQVzz/h_MHz": {"HSE06": 0.46, "DD-PBE0": 0.46, "r²SCAN": 0.46, "PBEsol": 0.41}, "η_in_HSE06": 0.33}, {"nucleus": "¹⁴N", "count": 3, "place_Å": "-0.49 -1.31 -0.49", "from_the_nearest_atom_with_the_most_spin_Å": 1.48, "neighbours": "5 B at 1.48 to 1.71 Å", "spin_on_each_atom": {"HSE06": 0.041, "DD-PBE0": 0.041, "r²SCAN": 0.04, "PBEsol": 0.042}, "spin_in_its_sphere_in_HSE06": {"s": 0.002, "p": 0.017}, "isotropic_a_MHz": {"HSE06": 6.46, "DD-PBE0": 6.38, "r²SCAN": 8.91, "PBEsol": 6.13}, "core's_part_of_a_in_HSE06_MHz": -1.51, "axial_b_MHz": {"HSE06": 2.48, "DD-PBE0": 2.48, "r²SCAN": 2.53, "PBEsol": 2.37}, "principal_values_in_HSE06_MHz": [11.4, 4.23, 3.72], "axis_of_b_in_HSE06": "-0.29 0.91 -0.29", "quadrupole_coupling_eQVzz/h_MHz": {"HSE06": -1.11, "DD-PBE0": -1.11, "r²SCAN": -1.12, "PBEsol": -1.03}, "η_in_HSE06": 0.52}, {"nucleus": "¹¹B", "count": 3, "place_Å": "-1.63 -0.39 0.39", "from_the_nearest_atom_with_the_most_spin_Å": 1.72, "neighbours": "4 N at 1.47 to 1.71 Å and 1 B at 1.72 Å", "spin_on_each_atom": {"HSE06": 0.022, "DD-PBE0": 0.022, "r²SCAN": 0.021, "PBEsol": 0.024}, "spin_in_its_sphere_in_HSE06": {"s": -0.001, "p": 0.006}, "isotropic_a_MHz": {"HSE06": -6.16, "DD-PBE0": -5.98, "r²SCAN": -6.88, "PBEsol": -3.47}, "core's_part_of_a_in_HSE06_MHz": -1.26, "axial_b_MHz": {"HSE06": 3.88, "DD-PBE0": 3.88, "r²SCAN": 3.9, "PBEsol": 3.75}, "principal_values_in_HSE06_MHz": [-10.6, -9.46, 1.59], "axis_of_b_in_HSE06": "0.87 0.35 -0.35", "quadrupole_coupling_eQVzz/h_MHz": {"HSE06": -2.58, "DD-PBE0": -2.57, "r²SCAN": -2.62, "PBEsol": -2.45}, "η_in_HSE06": 0.64}, {"nucleus": "¹⁴N", "count": 3, "place_Å": "1.27 2.33 -2.33", "from_the_nearest_atom_with_the_most_spin_Å": 3.54, "neighbours": "4 B at 1.54 to 1.58 Å", "spin_on_each_atom": {"HSE06": 0.004, "DD-PBE0": 0.004, "r²SCAN": 0.004, "PBEsol": 0.005}, "spin_in_its_sphere_in_HSE06": {"s": 0.002, "p": 0.002}, "isotropic_a_MHz": {"HSE06": 5.43, "DD-PBE0": 5.46, "r²SCAN": 5.66, "PBEsol": 6.74}, "core's_part_of_a_in_HSE06_MHz": -0.02, "axial_b_MHz": {"HSE06": 0.23, "DD-PBE0": 0.23, "r²SCAN": 0.23, "PBEsol": 0.24}, "principal_values_in_HSE06_MHz": [5.9, 5.22, 5.17], "axis_of_b_in_HSE06": "0.28 0.68 -0.68", "quadrupole_coupling_eQVzz/h_MHz": {"HSE06": 0.2, "DD-PBE0": 0.2, "r²SCAN": 0.2, "PBEsol": 0.18}, "η_in_HSE06": 0.56}], "agreement_between_methods": {"about": "Each is against HSE06. The overlap is 1 − Σ|s − s′|/Σ(|s| + |s′|) over all atoms, and is 1 where their spins are the same. The counts and the mean are over the shells above that have a principal value of 5 MHz or more in HSE06, and the mean is of the changes' sizes, in the principal value whose axis lies nearest to that of HSE06's largest. DD-PBE0 has nearly HSE06's share of exact exchange in this host, so their agreement is little test.", "DD-PBE0": {"overlap_of_the_atoms'_spins": 1.0, "shells_with_the_same_sign_of_a": "8 of 8", "same_strongest_shell": true, "mean_change_in_the_largest_principal_value_percent": 1}, "r²SCAN": {"overlap_of_the_atoms'_spins": 0.99, "shells_with_the_same_sign_of_a": "8 of 8", "same_strongest_shell": true, "mean_change_in_the_largest_principal_value_percent": 10}, "PBEsol": {"overlap_of_the_atoms'_spins": 0.95, "shells_with_the_same_sign_of_a": "8 of 8", "same_strongest_shell": true, "mean_change_in_the_largest_principal_value_percent": 14}}, "host_crystal": {"space_group": "F-43m", "primitive_cell_Å": ["1.8049 -1.8049 0.0000", "-1.8049 0.0000 -1.8049", "1.8049 1.8049 0.0000"], "supercell_matrix": [[-3, 0, 3], [-3, 0, -3], [-3, -6, -3]], "nearest_image_Å": 10.8}, "run_times": ["a rough start in PBEsol or PBEsol+U, an HSE06 relaxation, and the couplings in HSE06 and then in the three other methods, in VASP (217 atoms): 2,203 s on 16 vCPUs (AMD EPYC)."]}